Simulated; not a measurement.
{"formula": "Y2PdGe", "space_group": "Amm2", "property": "relaxed structure and formation energy", "method": {"name": "r²SCAN", "program": "dft", "known_error": "On alloys and other crystals with few anions or none in our tests, it missed measured formation enthalpies by 0.05 eV per atom and volumes by 1.5% on average. Its competing phases and elements may have used any of our builds. Put on one zero, their energies agreed within 0.13 meV per atom in nine of ten, but about one magnetic run in fifty ended in another state."}, "notes": ["A learned potential took the relaxation's first steps, and DFT finished it. No distortion of lower symmetry was looked for, except any that an order of spins or orbitals brings, so the crystal may be unstable against one.", "The hull is built from a list of measured and predicted phases of these elements, in the same method. Most of those were relaxed by a learned potential and then loosely by DFT, which in a few left the potential's cell as it was.", "In our tests the cohesive energies of 22 transition metals missed by 0.4 eV per atom on average, and a compound carries its elements' errors in proportion.", "The states at the Fermi level are averaged over about 0.1 eV.", "A label such as Y1 counts that element's sites, in the structure's order.", "The formation energy is relative to hcp Y (ferromagnetic in r²SCAN, unlike the real metal; the moments lower that metal by about 40 meV per Y atom), fcc Pd (ferromagnetic in r²SCAN, unlike the real metal; the moments lower that metal by about 10 meV per Pd atom) and diamond Ge."], "caution": "Some of these results are doubtful; see the notes after them.", "values": {"formation_energy_eV_per_atom": -0.969, "energy_above_hull_meV_per_atom": 17, "cohesive_energy_eV_per_atom": 5.02, "band_gap_eV": 0.0, "states_at_fermi_level_per_eV_per_atom": 0.4, "unenhanced_sommerfeld_coefficient_mJ_per_K2_per_mol_of_atoms": 0.94, "density_g_per_cm3": 6.48, "volume_Å3_per_atom": 22.86, "magnetic_order": "none", "dimensions_of_bonding": 3, "is_polar": true, "nearest_neighbours_Å": {"Pd–Ge": 2.78, "Y–Ge": 2.97, "Y–Pd": 2.97}, "neighbours": {"Y1": "4 Ge at 2.97 Å, 3 Pd (1 at 3.06 and 2 at 3.07 Å) and 6 Y (2 at 3.69 and 4 at 3.79 Å)", "Y2": "4 Pd at 2.97 Å, 3 Ge (1 at 3.04 and 2 at 3.09 Å) and 6 Y (2 at 3.69 and 4 at 3.79 Å)", "Pd": "2 Ge at 2.78 Å and 7 Y (4 at 2.97, 1 at 3.06 and 2 at 3.07 Å)", "Ge": "2 Pd at 2.78 Å and 7 Y (4 at 2.97, 1 at 3.04 and 2 at 3.09 Å)"}, "shortest_distances_of_other_pairs_Å": {"Pd–Pd": 3.92, "Ge–Ge": 3.92}, "lowest_mixture_of_other_formulas": [{"formula": "Y4Ge3", "space_group": "I-43d", "share_of_atoms": 0.438, "formation_energy_eV_per_atom": -1.013, "structure_is_by_analogy": true}, {"formula": "YPd", "space_group": "Cmcm", "share_of_atoms": 0.375, "formation_energy_eV_per_atom": -0.921, "structure_is_from": "the Materials Project"}, {"formula": "YPdGe", "space_group": "Pmmn", "share_of_atoms": 0.188, "formation_energy_eV_per_atom": -1.053, "structure_is_by_analogy": true}], "energy_above_that_mixture_meV_per_atom": 17}, "structure": {"cell": {"a": 4.296, "b": 3.916, "c": 10.869}, "sites": [["Y", "2a", 0, 0, 0], ["Y", "2b", 0.5, 0, 0.2764], ["Pd", "2a", 0, 0, 0.7181], ["Ge", "2b", 0.5, 0, 0.556]], "relaxed_in": "r²SCAN", "before_relaxation": {"source": "a calculated one from the Open Quantum Materials Database", "space_group": "Amm2", "cell": {"a": 4.267, "b": 3.954, "c": 10.897}, "sites": [["Y", "2a", 0, 0, 0], ["Y", "2b", 0.5, 0, 0.2791], ["Pd", "2a", 0, 0, 0.7203], ["Ge", "2b", 0.5, 0, 0.5581]]}}, "notes_on_the_results": {"notes": ["Another structure of this formula, one from Alexandria in space group P2_1/m, lies 9 meV per atom below the crystal. That structure has a formation energy of −0.978 eV per atom and 23.0 Å³ per atom, and is listed with 8 atoms in its primitive cell. On its own mesh of k-points, that structure's gap is zero in r²SCAN.", "No lower state came from starting with parallel spins."]}, "run_times": {"relaxation_and_ground_state": ["The learned potential PET-MAD, first guess at the structure, which DFT may not use (4 atoms): 14 s on 4 vCPUs (AMD EPYC).", "r²SCAN single point, 4 runs (4 atoms): from 9 s (420 k-points, light settings) to 14 s (420 k-points, spin-polarised, light settings) on 4 vCPUs (AMD EPYC), summing to 48 s.", "r²SCAN relaxation (4 atoms, 420 k-points, 5 steps): 15 s on 4 vCPUs (AMD EPYC).", "r²SCAN relaxation (4 atoms, 2,352 k-points, 5 steps): 23 s on 16 vCPUs (AMD EPYC).", "r²SCAN single point with band energies (4 atoms, 480 k-points, bands at 358 k-points): 18 s on 4 vCPUs (AMD EPYC).", "Together these used 12 vCPU-minutes."]}}